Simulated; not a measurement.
{"material": "amorphous Ga₈Te₈₀S₁₂", "nominal_atomic_percent": {"Ga": 8.0, "S": 12.0, "Te": 80.0}, "how_its_cells_were_made": "A learned potential (a NEP) cooled 6 melts of about 100 atoms (starting temperature 1200 K) at 0.7 K/ps, under 0.3 GPa, and another, PET-MAD, annealed them. VASP, in r²SCAN+rVV10 without spin, then relaxed each glass's atoms and volume at 0 K. The melts were cooled under a load, which was chosen to bring six trial glasses near their measured densities. So fast a quench leaves more disorder than a real glass has, and the composition may really crystallise or unmix.", "caution": "Some of these results are doubtful; see the notes after them.", "cell": "Number 3 of 6. One cell's values scatter about the glass's.", "atoms_in_the_cell": {"Ga": 8, "S": 12, "Te": 80}, "structure": {"method": "A learned potential's quench, last relaxed in r²SCAN+rVV10 by our DFT code.", "cubic_cell_side_angstrom": 15.018, "positions_angstrom": {"Ga": [[7.97, 14.01, 0.78], [7.59, 11.17, 13.5], [10.15, 13.37, 13.01], [10.37, 14.39, 3.12], [10.2, 11.09, 0.94], [12.13, 8.13, 1.55], [12.83, 12.61, 0.38], [11.69, 0.87, 0.26]], "S": [[10.05, 8.92, 1.45], [8.19, 12.82, 12.07], [8.14, 14.24, 2.99], [11.18, 1.34, 2.39], [10.91, 14.28, 5.36], [8.03, 11.64, 0.71], [11.29, 11.57, 13.97], [8.64, 9.49, 12.38], [11.51, 12.43, 2.31], [12.03, 2.9, 14.29], [13.41, 14.6, 14.64], [9.67, 15.0, 14.53]], "Te": [[4.07, 7.11, 12.36], [8.38, 10.21, 4.39], [11.44, 8.44, 6.65], [8.56, 1.81, 6.28], [4.77, 4.29, 10.09], [13.18, 0.04, 5.35], [4.21, 0.7, 0.93], [11.09, 11.17, 6.18], [8.9, 4.6, 5.7], [7.53, 6.81, 2.39], [3.02, 5.25, 0.31], [9.03, 3.96, 14.36], [8.95, 7.33, 13.45], [3.2, 0.47, 10.74], [0.0, 13.05, 3.88], [6.33, 9.56, 9.76], [2.63, 10.69, 10.29], [9.8, 3.83, 9.94], [1.01, 13.97, 9.92], [11.76, 6.27, 12.48], [1.9, 2.75, 9.43], [5.47, 13.97, 8.69], [13.14, 8.45, 14.02], [6.34, 2.75, 2.01], [6.05, 14.72, 14.17], [1.95, 6.61, 8.44], [3.38, 12.73, 6.45], [2.24, 13.62, 0.54], [5.43, 7.4, 5.76], [2.58, 3.69, 12.89], [5.32, 8.96, 3.22], [11.24, 5.05, 7.13], [13.72, 9.27, 3.3], [13.02, 2.67, 4.33], [7.75, 7.21, 9.26], [9.47, 4.66, 2.1], [0.5, 12.13, 12.89], [0.31, 6.79, 14.85], [14.46, 6.69, 4.19], [7.2, 5.91, 11.67], [0.23, 3.62, 5.67], [6.18, 1.37, 4.87], [2.1, 3.49, 2.28], [13.56, 11.89, 7.33], [8.59, 8.02, 6.14], [12.14, 5.57, 2.2], [11.56, 7.81, 9.59], [14.51, 1.3, 9.28], [0.29, 8.73, 9.65], [4.36, 2.79, 6.46], [14.84, 2.82, 0.89], [13.2, 2.38, 12.12], [11.36, 10.26, 10.7], [1.77, 0.13, 3.65], [5.37, 8.26, 14.55], [11.15, 2.04, 8.23], [6.23, 11.68, 5.36], [12.0, 14.28, 11.42], [13.96, 11.33, 10.49], [14.81, 10.85, 0.32], [3.79, 11.72, 1.82], [8.51, 2.02, 11.63], [3.98, 9.2, 8.24], [10.47, 14.47, 9.12], [7.69, 12.87, 7.42], [2.04, 0.18, 6.4], [14.74, 4.67, 8.28], [1.63, 8.33, 12.86], [4.98, 12.27, 10.88], [5.86, 5.05, 3.74], [14.26, 4.9, 11.75], [0.07, 9.64, 6.93], [6.29, 4.32, 14.6], [2.15, 7.01, 4.87], [2.9, 7.81, 2.29], [6.18, 1.85, 10.17], [6.03, 4.88, 7.54], [5.0, 10.91, 13.87], [1.14, 1.56, 13.76], [2.25, 11.24, 4.2]]}}, "density": {"method": "The volume that VASP's r²SCAN+rVV10 gave after the learned potential's quench.", "known_error": "It was about 4% under the measured density in 32 chalcogenide glasses and films.", "g_per_cm3": 5.47}, "thermal_conductivity": {"method": "Calculated by the harmonic theory of Allen and Feldman, in r²SCAN+rVV10 without spin, by our plane-wave PAW DFT code. That relaxed the cell's atoms again at its volume, to 0.003 eV/Å, and found its force constants by perturbation theory, at 420 eV and Γ. They were interpolated to 4×4×4 wavevectors. The long-ranged forces of the Born charges are left out in this cell, where the filled and empty levels at that k-point, which may be a defect's, lie within 0.5 eV, and the levels there are smeared by 0.05 eV. A mode's diffusivity sums its couplings to the others by the heat flux, and we gave that sum's delta function a Gaussian's standard deviation of 0.28 meV, which is four spacings of the lower half of the modes. The modes have Bose–Einstein statistics, and the structure is frozen at every temperature. Anharmonicity, the long free paths of sound waves, any electrons' heat and a film's interfaces are left out.", "known_error": "It usually reads low, and it failed its check on changes. For about 35 chalcogenide glasses and films at room temperature, it gave a median of about 0.75 of the measured value, and 0.6 to 1.15 for eight in ten. Most bulk selenides read about 0.7, as did Ge₂Sb₂Te₅, the best-measured film, while one laboratory's films and two Te-rich glasses mostly read high. It followed the changes among bulk Ge–Ga–Se glasses, but among like tellurides it did worse than assuming none. Other temperatures are unchecked, and many such glasses soften or crystallise below 600 K.", "at_300_k_w_per_m_k": 0.131, "along_x_y_and_z_at_300_k_w_per_m_k": [0.134, 0.137, 0.122], "by_temperature_w_per_m_k": {"100 K": 0.124, "150 K": 0.128, "200 K": 0.13, "250 K": 0.131, "300 K": 0.131, "400 K": 0.132, "500 K": 0.132, "600 K": 0.132}}, "notes_on_the_results": {"caution": ["Some or all of this glass's cells have partly unmixed, into domains about as wide as a cell. So the values can depend on the cell's size, and needn't be a uniform glass's. "]}, "run_times": ["r²SCAN+rVV10 relaxation, perturbation theory and Allen–Feldman sums in our DFT code (100 atoms): 3,991 s on 16 vCPUs (AMD EPYC)."]}